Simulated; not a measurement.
{"step": "Si–H + H′₂ → Si–H′ + HH′", "site": "a dangling bond on Si, backed by two O and one Si", "place": "1.4 Å into the amorphous SiO₂ from interface 1, Si(111) under SiO₂", "stack": "SiO₂ on Si(111)", "series": ["a molecule that takes the H off one passivated site (at H147, a dangling bond on Si, backed by two O and one Si) in a stack of SiO₂ on Si(111), by the molecule"], "model": "The clean cell has 273 atoms and is 11.5 × 13.3 Å in the plane. It repeats 18 Å of Si and 12 Å of amorphous SiO₂, with no vacuum. In the plane the Si has r²SCAN's lattice constant (a = 5.444 Å). The film is one small, fully bonded network of about 2.3 g/cm³, which stands in for the glass. The channel's atoms with one, two and three bonds to O number 10, 1 and 0 at interface 1, and 10, 0 and 0 at interface 2. The cell is one of 48 networks that were annealed by switching bonds under a model of springs, with six H atoms on chosen sorts of site. The learned potential PET-MAD relaxed the lowest, and r²SCAN chose among eight for a low energy, a clean gap, a small field in the channel and a usual density. The cell was aged until 47 anneals and pushes with PET-MAD proposed nothing that r²SCAN put 0.01 eV lower. r²SCAN then relaxed its atoms and its period. A real interface has many local structures, and this is only one.", "method": "Plane-wave PAW DFT in our DFT code, with waves that fade out about a cutoff of 510 eV and end at 561, the one k-point (¼, ¼, ¼) and 0.01 eV of Gaussian smearing. A model of springs sketched routes for this step, with its possible partners and the sides from which they meet. PET-MAD and another learned potential followed those, and proposed 4 routes. The meta-GGA r²SCAN took a single point at each one's top, and relaxed the ends of each, with all atoms free in a fixed lattice. It ran a climbing-image nudged elastic band of five inner images on 3 of them, and the one with about the lowest top is given, with a preference for the named bonds and for low ends. The screened hybrid HSE06 then relaxed that route's ends and band again. The values in the double range-separated hybrid HISS are single points on HSE06's structures. The values in r²SCAN+rVV10 and the GGA RPBE are single points on r²SCAN's structures. The periodic images of each stage's fitted dipole are removed by this study's own model of layered dielectrics. Every functional's start, top and end were solved with a search for lower electronic states. This is one step at one site of one model, and another mechanism can be lower. The energies have no vibrations, tunnelling or temperature.", "known_errors": "Against 10 measured activation energies of H₂'s reaction with dangling bonds and of the H's loss, with zero-point terms, HSE06 was 0.35 eV off on average (16% of their size). That missed our marks, but beat predicting no change between like cases. The others' mean misses were: HISS 0.36 eV (17%), r²SCAN 0.39 eV (18%). At the Si and Ge of a channel, its barriers counted from H₂ in the gas were on average 0.33 eV too low (21%), and its energies to free an H atom 0.48 eV too high (18%). Some of the measured barriers count from H₂ dissolved in the oxide, which could move that first error by 0.1 eV (6%) either way. Those are all in Si, SiGe, SiC or SiO₂, and no other material's, passivant's or step's energy was checked. In 162 cases drawn at random, a wider search from another seed found a top over 0.1 eV lower in r²SCAN for 11, by up to 1.05 eV (65% of its barrier). In 124 cases, VASP's r²SCAN barrier on the same structures differed by 0.01 eV on average (0.9%).", "conventions": "The reaction energy is the end's less the start's. Each is this route's own local minimum, with the reactants or the products side by side, and their lowest form can lie well under it. Atoms keep their numbers in the clean stack, but for added ones and the site's own H, which follow those, and z runs across the layers. Each near atom is given in one periodic image, so a bond may cross the cell's edge. An IAO charge is an atom's charge in our DFT code's intrinsic atomic orbitals.", "bonds_in_HSE06": {"broken": ["Si146–H274", "H275–H276"], "formed": ["Si146–H275", "H274–H276"]}, "barrier_eV": {"HSE06": 2.04, "HISS": 2.22, "r²SCAN": 2.03, "r²SCAN+rVV10": 2.02, "RPBE": 1.92}, "reverse_barrier_eV": {"HSE06": 2.04, "HISS": 2.23, "r²SCAN": 2.03, "r²SCAN+rVV10": 2.02, "RPBE": 1.92}, "reaction_energy_eV": {"HSE06": 0.0, "HISS": 0.0, "r²SCAN": 0.0, "r²SCAN+rVV10": 0.0, "RPBE": 0.0}, "eV over the neutral passivated site alone and H₂ in the gas": {"start": {"HSE06": 0.19, "HISS": 0.16, "r²SCAN": 0.14, "r²SCAN+rVV10": 0.04, "RPBE": 0.39}, "top": {"HSE06": 2.23, "HISS": 2.38, "r²SCAN": 2.17, "r²SCAN+rVV10": 2.06, "RPBE": 2.32}, "end": {"HSE06": 0.19, "HISS": 0.16, "r²SCAN": 0.14, "r²SCAN+rVV10": 0.04, "RPBE": 0.4}}, "agreement_of_the_functionals": {"spread_of_the_barrier": "0.30 eV, or 15% of HSE06's barrier", "all_give_the_reaction_energy_one_sign": true}, "paths": {"HSE06": {"distance_along_it_angstrom": [0.0, 1.58, 3.83, 6.61, 7.88, 10.42, 12.54], "uncorrected_energy_eV": [0.0, 0.13, 2.04, 0.28, 0.35, 0.07, 0.0], "lengths_angstrom": {"Si146–H274": [1.47, 1.47, 1.85, 2.91, 3.16, 3.62, 3.57], "Si146–H275": [3.82, 3.01, 2.76, 1.48, 1.47, 1.48, 1.47], "H274–H276": [2.16, 2.35, 0.82, 0.74, 0.74, 0.74, 0.74], "H275–H276": [0.74, 0.74, 1.44, 2.04, 1.93, 2.12, 2.45]}}, "r²SCAN": {"distance_along_it_angstrom": [0.0, 0.91, 3.29, 5.42, 6.72, 8.42, 10.64], "uncorrected_energy_eV": [0.0, 0.06, 2.04, 0.55, 0.23, 0.16, 0.0], "lengths_angstrom": {"Si146–H274": [1.47, 1.47, 1.91, 2.74, 3.11, 3.66, 3.61], "Si146–H275": [3.86, 3.41, 2.79, 1.49, 1.47, 1.47, 1.47], "H274–H276": [2.2, 2.14, 0.8, 0.74, 0.74, 0.74, 0.74], "H275–H276": [0.74, 0.74, 1.52, 1.89, 1.95, 1.8, 2.5]}}}, "hydrogen's_vibrations_in_r²SCAN": {"moving_atoms_with_all_others_held": ["H274", "H275", "H276"], "harmonic_modes_per_cm": {"start": [200, 228, 259, 388, 511, 751, 811, 2232, 4422], "top": ["304i", 408, 610, 660, 693, 928, 1047, 1628, 3420], "end": [210, 231, 267, 399, 511, 751, 811, 2232, 4417]}, "zero_point_energy_to_add_eV": {"barrier": {"H": -0.025, "D": -0.018}, "reverse_barrier": {"H": -0.027, "D": -0.019}, "reaction_energy": {"H": 0.002, "D": 0.001}}}, "rates": {"about": "Estimates as (kT/h) exp(−barrier/kT), with any zero-point term above, and with no entropy or tunnelling. They are for atoms that already lie as at that end, so the supply of a reactant isn't in them. A barrier under 0.15 eV has none, nor has a path with no top between its ends, or an end that is held or that lies over a dip. The isotope ratio is from the harmonic partition functions of the modes above. An error of 0.1 eV is a factor of 18 at 125 °C, and of 6 at 400 °C.", "forward at 125 °C": {"log10_per_second": {"HSE06": -12.6, "HISS": -14.9, "r²SCAN": -12.5, "r²SCAN+rVV10": -12.3, "RPBE": -11.1}, "spread_in_decades": 3.8, "rate_over_that_with_D_for_every_moving_H": 2.2}, "forward at 400 °C": {"log10_per_second": {"HSE06": -1.9, "HISS": -3.3, "r²SCAN": -1.9, "r²SCAN+rVV10": -1.8, "RPBE": -1.0}, "spread_in_decades": 2.3, "rate_over_that_with_D_for_every_moving_H": 1.9}, "reverse at 125 °C": {"log10_per_second": {"HSE06": -12.6, "HISS": -15.0, "r²SCAN": -12.4, "r²SCAN+rVV10": -12.3, "RPBE": -11.0}, "spread_in_decades": 4.0, "rate_over_that_with_D_for_every_moving_H": 2.2}, "reverse at 400 °C": {"log10_per_second": {"HSE06": -1.9, "HISS": -3.3, "r²SCAN": -1.8, "r²SCAN+rVV10": -1.8, "RPBE": -1.0}, "spread_in_decades": 2.3, "rate_over_that_with_D_for_every_moving_H": 1.9}}, "electrons_in_HSE06": {"gap of Si, eV": 1.13, "start": {"iao_charges": {"H274": -0.15, "H275": 0.0, "H276": -0.01, "Si146": 1.18}}, "top": {"iao_charges": {"H274": 0.04, "H275": -0.25, "H276": 0.1, "Si146": 1.32}}, "end": {"iao_charges": {"H274": -0.01, "H275": -0.15, "H276": 0.0, "Si146": 1.18}}}, "ends_in_HSE06": {"start": [{"atom": "H274", "bonds_angstrom": {"Si146": 1.473}}, {"atom": "H275", "bonds_angstrom": {"H276": 0.743}}, {"atom": "H276", "bonds_angstrom": {"H275": 0.743}}, {"atom": "Si146", "bonds_angstrom": {"H274": 1.473, "O256": 1.643, "O199": 1.651, "Si135": 2.343}, "bond_angles_degrees": [105.0, 107.8, 107.8, 110.6, 110.9, 114.7]}], "end": [{"atom": "H274", "bonds_angstrom": {"H276": 0.743}}, {"atom": "H275", "bonds_angstrom": {"Si146": 1.473}}, {"atom": "H276", "bonds_angstrom": {"H274": 0.743}}, {"atom": "Si146", "bonds_angstrom": {"H275": 1.473, "O256": 1.643, "O199": 1.651, "Si135": 2.343}, "bond_angles_degrees": [105.0, 107.8, 107.8, 110.6, 110.8, 114.7]}]}, "near_atoms_in_HSE06_angstrom": {"start": {"H276": [1.23, -1.45, 0.17], "H274": [-0.42, -0.06, 0.33], "H275": [1.84, -1.03, 0.22], "Si146": [-1.43, 0.93, -0.07], "O256": [-0.99, 2.39, 0.53], "O199": [-2.9, 0.38, 0.45], "Si143": [2.28, 1.12, -2.27], "O244": [-0.1, -2.97, -0.88], "O152": [-0.16, 0.91, 3.02], "Si135": [-1.61, 1.0, -2.41], "O235": [2.57, 1.52, -0.67], "Si134": [0.22, -2.49, -2.44], "H153": [-0.94, 1.33, 3.39], "Si174": [0.03, 3.65, 0.57], "Si178": [-3.59, -1.09, 0.63], "Si123": [2.18, -1.2, -2.95], "O239": [3.79, -0.51, 1.12], "O250": [2.39, 0.52, 3.2], "O265": [1.14, -2.98, 2.56], "Si181": [-0.39, -4.33, -0.04], "Si179": [3.64, -0.4, 2.72], "O273": [4.56, -2.03, -0.8], "Si186": [5.01, -0.74, 0.08]}, "top, those over 0.1 Å from the start": {"H276": [0.0, 0.0, 0.0], "H274": [-0.51, -0.16, 0.62], "H275": [0.9, 0.33, -1.07], "Si146": [-1.61, 1.09, -0.2], "Si143": [2.03, 0.96, -2.0], "O152": [-0.17, 0.8, 2.98], "Si135": [-1.63, 1.0, -2.52], "O235": [2.77, 1.56, -0.59], "H153": [-0.97, 1.18, 3.35]}, "end, those over 0.1 Å from the start": {"H276": [1.83, -1.02, 0.22], "H274": [1.23, -1.44, 0.18], "H275": [-0.41, -0.06, 0.33]}}, "other_routes_in_r²SCAN": ["Its top lies 0.19 eV over the given one's.", "Its top lies 0.19 eV over the given one's."], "run_times": ["r²SCAN relaxation in our DFT code (273 atoms): 68 s on 16 vCPUs (AMD EPYC).", "r²SCAN single point with a search for lower states in our DFT code, 4 runs (273 to 275 atoms): 159 to 395 s each on 16 vCPUs (AMD EPYC, Intel Xeon).", "sketches of the reaction's routes from a model of springs: 3 s on 2 vCPUs (AMD EPYC).", "searches for saddles and their ends with a learned potential, and not DFT (275 atoms): 50 s on one shared H100.", "r²SCAN single point in our DFT code, 4 runs (275 atoms): 72 to 135 s each on 16 vCPUs (AMD EPYC 9755, Intel Xeon, Intel Xeon 6975P-C).", "r²SCAN relaxation of a reaction's end in our DFT code, 8 runs (275 atoms): 95 to 424 s each on 16 vCPUs (AMD EPYC, AMD EPYC 9755, Intel Xeon, Intel Xeon 6975P-C).", "search of the reaction's routes with the learned potential PET-MAD (275 atoms): 921 s on 16 vCPUs (AMD EPYC).", "r²SCAN elastic band in our DFT code, 3 runs (275 atoms): 1,230 to 2,078 s each on 16 vCPUs (AMD EPYC, Intel Xeon).", "HSE06 relaxation in our DFT code (273 atoms): 340 s on 16 vCPUs (AMD EPYC).", "HSE06 single point with a search for lower states in our DFT code (273 atoms): 35 s on one H200.", "HSE06 relaxation of a reaction's end in our DFT code, 2 runs (275 atoms): 392 to 781 s each on 16 vCPUs (AMD EPYC, Intel Xeon).", "HSE06 elastic band in our DFT code (275 atoms): 186 s on one H100.", "HSE06 single point with a search for lower states in our DFT code, 3 runs (275 atoms): 35 to 36 s each on one H100.", "HISS single point with a search for lower states in our DFT code, 3 runs (275 atoms): 51 to 52 s each on one H100.", "HISS single point with a search for lower states in our DFT code (273 atoms): 85 s on one H200.", "RPBE single point with a search for lower states in our DFT code, 4 runs (273 to 275 atoms): 81 to 351 s each on 16 vCPUs (AMD EPYC, Intel Xeon).", "r²SCAN+rVV10 single point with a search for lower states in our DFT code, 4 runs (273 to 275 atoms): 128 to 455 s each on 16 vCPUs (AMD EPYC, Intel Xeon).", "r²SCAN displacements of hydrogen in our DFT code, 3 runs (275 atoms): 596 to 877 s each on 16 vCPUs (Intel Xeon)."]}